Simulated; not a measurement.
{"formula": "CsThS2F", "space_group": "P2_1/m", "property": "Bader charges", "method": {"name": "r²SCAN+rVV10, with Bader's analysis of the density", "program": "our DFT code", "known_error": "In our tests on over 100 crystals, our DFT code's and VASP's mean charges of an element differed by 0.01 e in the median, and by about 0.3 e at most, in perchlorates, where our DFT code's match a calculation with all the electrons."}, "notes": ["A Bader charge is not an oxidation state: in a salt it's usually smaller, and in an alloy it also counts how the atoms share the space.", "Our own script averages the atoms' charges, and gives any maximum of the density on a bond between two like atoms of a non-metal or metalloid to those atoms.", "The values leave out spin–orbit coupling.", "The remaining notes are on the crystal's structure and ground state.", "The gap in r²SCAN+rVV10 is typically 20 to 30% too narrow, by our tests."], "structure": {"cell": {"a": 8.255, "b": 4.214, "c": 9.334, "beta": 107.63}, "sites": [["Cs", "2e", 0.2134, 0.25, 0.3045], ["Th", "2e", 0.3184, 0.25, 0.8218], ["S", "2e", 0.6739, 0.25, 0.9691], ["S", "2e", 0.6729, 0.25, 0.3649], ["F", "2e", 0.0432, 0.25, 0.7702]], "relaxed_in": "r²SCAN+rVV10", "starting_structure": "a calculated one from the Alexandria database"}, "values": {"mean_charges_e": {"Cs": 0.86, "Th": 2.49, "S": -1.28, "F": -0.79}, "mean_basin_volumes_Å3": {"Cs": 38.0, "Th": 20.9, "S": 36.7, "F": 18.2}}, "ground_state": {"method": "r²SCAN+rVV10", "program": "our DFT code", "energy_above_hull_meV_per_atom": 37, "magnetic_order": "none"}, "notes_on_the_results": {"notes": ["The basins leave out 3% of the cell, where the density is under 0.001 electrons per bohr³."]}, "run_times": {"this_property": ["Our DFT code, r²SCAN+rVV10 single point with Bader charges (10 atoms, 140 k-points): 13 s on 16 vCPUs (Intel Xeon)."]}}